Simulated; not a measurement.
{"formula": "Zr3Rh4Ge4", "space_group": "Immm", "property": "plasma frequency and Fermi velocity", "method": {"name": "r²SCAN", "program": "The DFT code and BoltzTraP2 26.3.1", "known_error": "In our tests on 28 metals, its plasma frequencies missed the measured ones by 13% in the median and were mostly too high, most of all in the magnets Fe and FeSn, at 1.7 and 2.6 times the measured."}, "notes": ["BoltzTraP2 interpolated the bands from 485 irreducible k-points. The sums over the Fermi surface are at 300 K, without spin–orbit coupling. The plasma frequency is Drude's, unscreened. All electrons are taken to have one mean free path λ, which isn't calculated. Correlations that make electrons heavier are left out."], "structure": {"cell": {"a": 3.909, "b": 6.97, "c": 13.325}, "sites": [["Zr", "2a", 0, 0, 0], ["Zr", "4j", 0.5, 0, 0.3749], ["Rh", "8l", 0, 0.296, 0.3255], ["Ge", "4h", 0, 0.1953, 0.5], ["Ge", "4i", 0, 0, 0.2162]], "relaxed_in": "r²SCAN", "starting_structure": "a calculated one from the Alexandria database"}, "values": {"plasma_frequency_eV": 3.01, "rms_fermi_velocity_1e5_m_per_s": 3.29, "resistivity_times_mean_free_path_1e-16_ohm_m2": 20.4, "lowest_plasma_frequency_eV": 2.32, "highest_plasma_frequency_eV": 3.95, "resistivity_times_mean_free_path_along_best_axis_1e-16_ohm_m2": 12.9, "resistivity_times_mean_free_path_along_worst_axis_1e-16_ohm_m2": 29.0}, "ground_state": {"method": "r²SCAN", "program": "dft", "energy_above_hull_meV_per_atom": 25, "magnetic_order": "none"}, "notes_on_the_results": {"notes": ["The plasma frequency is 3.95 eV along a, 2.50 along c and 2.32 along b, with a root mean square of 3.01. On their own k-mesh, these sums have 0.53 states per eV and atom at the Fermi level.", "The resistivity times λ is 12.9 × 10⁻¹⁶ Ω m² along a, 28.6 along b and 29.0 along c, with a harmonic mean of 20.4."]}, "run_times": {"this_property": ["r²SCAN single point with band energies, 5 runs (11 atoms, 240 k-points): from 8 s (bands at 77 k-points) to 29 s (bands at 320 k-points) on 16 vCPUs (AMD EPYC), summing to 87 s.", "BoltzTraP2, band interpolation and Boltzmann transport, 3 runs (11 atoms, 5 bands): from 3 s (210 irreducible k-points) to 5 s (485 irreducible k-points) on 4 vCPUs (AMD EPYC), summing to 12 s.", "Together these used 24 vCPU-minutes."]}}